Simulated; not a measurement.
{"formula": "C14H8Cl2F4Hg2O2", "space_group": "Cc", "property": "orbital make-up of the electronic states", "method": {"name": "r²SCAN+rVV10, with Löwdin's projections of the states", "program": "our DFT code", "known_error": "In our tests on 61 crystals, our DFT code and VASP agreed within 0.05 eV on a centre and 1 point on a share nine times in ten, but another choice of orbitals often changes a share by 10 to 60% of itself, and typically moves a centre by 0.1 eV, or by 0.3 for an early metal's d and 0.7 for a metal's p."}, "notes": ["Our DFT code projects the states on free atoms' orbitals, made orthogonal by Löwdin's method, and our own script averages over energy, so counts and shares are approximate.", "A shell's centre is the mean energy of the middle 80% of its filled states, over all its element's atoms, and its marks are the means around their 10% and 90% points. Its count includes its share of the bonds, so a formally empty shell has one too.", "What a shell has below the lowest energy that is counted, as in the 2s bands of N, O and F, is left out, so its count can be short.", "Energies are from the valence-band top, and states are counted down to −12 eV, or −17 for Hg 5d. A shell may have gaps between its marks, so its centre is a mean and needn't be a level. Weight in a distant band can pull a mark far out, and the centre too.", "The shares of the highest filled and the lowest empty state are means over any states that are degenerate with them. Those within 0.3 eV can differ, since a flatter band nearby can outweigh that state.", "The rest of the states lies in shells that aren't named, such as most elements' outer s, or in no orbital, as between the atoms. At the lowest empty state it is so large that the named shells are a poor description. Most metals' empty p shells aren't projected on, so their neighbours' counts and shares take in part of that weight.", "These states are calculated without spin–orbit coupling, which would split Hg 5d.", "The remaining notes are on the crystal's structure and ground state.", "In a crystal of molecules, the gap in r²SCAN+rVV10 was typically 35 to 45% narrower than by G₀W₀ in our tests."], "structure": {"cell": {"a": 16.199, "b": 15.596, "c": 6.619, "beta": 109.9}, "sites": [["Hg", "4a", 0, 0.0777, 0], ["Hg", "4a", 0.1241, 0.1515, 0.5459], ["H", "4a", 0.1655, 0.4251, 0.9078], ["H", "4a", 0.2584, 0.4936, 0.0219], ["H", "4a", 0.2619, 0.4088, 0.8431], ["H", "4a", 0.2721, 0.1214, 0.147], ["H", "4a", 0.318, 0.3484, 0.5337], ["H", "4a", 0.3326, 0.0327, 0.4769], ["H", "4a", 0.3763, 0.2606, 0.8618], ["H", "4a", 0.3851, 0.103, 0.835], ["C", "4a", 0.0115, 0.26, 0.9108], ["C", "4a", 0.0237, 0.3474, 0.9409], ["C", "4a", 0.039, 0.2025, 0.0791], ["C", "4a", 0.0666, 0.378, 0.1463], ["C", "4a", 0.0825, 0.2332, 0.2867], ["C", "4a", 0.0956, 0.3207, 0.3165], ["C", "4a", 0.2367, 0.429, 0.9684], ["C", "4a", 0.2562, 0.291, 0.1203], ["C", "4a", 0.2927, 0.2402, 0.3201], ["C", "4a", 0.2963, 0.151, 0.3043], ["C", "4a", 0.3218, 0.2794, 0.5216], ["C", "4a", 0.3298, 0.1019, 0.4893], ["C", "4a", 0.3543, 0.23, 0.706], ["C", "4a", 0.3588, 0.1412, 0.6904], ["O", "4a", 0.2167, 0.2612, 0.9443], ["O", "4a", 0.272, 0.3754, 0.155], ["Cl", "4a", 0.1579, 0.0444, 0.8101], ["Cl", "4a", 0.439, 0.4412, 0.8976], ["F", "4a", -0.0056, 0.4016, 0.7764], ["F", "4a", 0.0792, 0.462, 0.178], ["F", "4a", 0.1363, 0.3537, 0.5123], ["F", "4a", 0.4702, 0.2676, 0.2084]], "relaxed_in": "r²SCAN+rVV10", "starting_structure": "a measured one from the Crystallography Open Database"}, "values": {"filled_shells": {"Hg 5d": {"electrons_per_atom": 9.8, "centre_eV": -5.68, "lower_mark_eV": -6.9, "upper_mark_eV": -4.5}, "H 1s": {"electrons_per_atom": 0.7, "centre_eV": -4.95, "lower_mark_eV": -9.1, "upper_mark_eV": -2.3}, "C 2p": {"electrons_per_atom": 2.7, "centre_eV": -4.54, "lower_mark_eV": -9.3, "upper_mark_eV": -0.5}, "O 2p": {"electrons_per_atom": 4.4, "centre_eV": -3.37, "lower_mark_eV": -7.0, "upper_mark_eV": -0.6}, "Cl 3p": {"electrons_per_atom": 5.6, "centre_eV": -1.98, "lower_mark_eV": -4.5, "upper_mark_eV": -1.0}, "F 2p": {"electrons_per_atom": 5.2, "centre_eV": -5.9, "lower_mark_eV": -9.1, "upper_mark_eV": -3.1}}, "shares_within_0.3_eV_of_the_valence_band_top_percent": {"C 2p": 81, "F 2p": 12, "O 2p": 3, "Cl 3p": 2, "Hg 5d": 1, "the rest": 1}, "shares_within_0.3_eV_of_the_conduction_band_bottom_percent": {"C 2p": 61, "O 2p": 12, "Cl 3p": 4, "Hg 5d": 1, "F 2p": 1, "H 1s": 1, "the rest": 20}, "shares_of_the_highest_filled_state_percent": {"C 2p": 79, "F 2p": 15, "O 2p": 3, "Cl 3p": 1, "Hg 5d": 1, "the rest": 1}, "shares_of_the_lowest_empty_state_percent": {"C 2p": 24, "Cl 3p": 11, "Hg 5d": 5, "F 2p": 4, "O 2p": 2, "H 1s": 1, "the rest": 54}}, "ground_state": {"method": "r²SCAN+rVV10", "program": "our DFT code", "energy_above_hull_meV_per_atom": 326, "magnetic_order": "none"}, "run_times": {"this_property": ["Our DFT code, r²SCAN+rVV10 single point with density of states (64 atoms, 36 k-points, 225-point k-mesh for the density of states): 8.3 min on 16 vCPUs (Intel Xeon)."]}}